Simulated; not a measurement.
{"property": "formation energy and charge levels of a defect in a 2D semiconductor or insulator", "host": "monolayer GaSe (GaSe type)", "formula": "GaSe", "defect": "an adatom of Pt", "symbol": "Pt_ad", "series": ["Adatoms on monolayer GaSe, with what is put in changing", "Monolayers with Pt as an adatom, with the host changing"], "method": "Plane-wave PAW DFT in our DFT code, on a free-standing monolayer that repeats only in its plane, with no symmetry and no vibrations. r²SCAN+rVV10 made 100 rough relaxations in a cell of 48 sites at one k-point, from different sites, remade bonds, random moves and net spins, and from the lowest neutral shapes among 120 relaxations in the learned potential PET-MAD and in another. r²SCAN+rVV10 relaxed the lowest few at each charge in the main cell of 144 sites at Γ, and HSE06, which has no dispersion here, relaxed the lowest few of those, and each charge's shape at the next. r²SCAN+rVV10 also tried HSE06's lowest. rev-vdW-DF2 relaxed only r²SCAN+rVV10's lowest, or failing that HSE06's. Each of these three functionals has its own lattice, which is held. Forces were brought under 0.025 eV/Å. The charges from −2 to +2 were tried. The screened hybrid is a single point on HSE06's structure. It is r²SCAN with a share of exact exchange that follows the sheet's calculated screening, from 13% at short range to 100% at long range. Spin–orbit coupling is only in the values that name it, which are single points with any moment along the normal. Each listed charge's lowest state in the main cell was tested by our DFT code's search for lower electronic states. A charged cell is corrected to a lone defect by our own form of the dielectric-slab correction (after Komsa and others, Phys. Rev. X 4, 031044), with r²SCAN+rVV10's static polarisabilities and the far atoms' potentials.", "lab_check_and_known_error": "This kind missed its lab check for levels, sites and ionisation energies, and passed it for the type of doping. The levels were measured by tunnelling in Mo and W dichalcogenides on substrates, while these sheets are free, and are themselves uncertain by 0.1 to 0.35 eV. With spin–orbit shifts added, HSE06's one-electron levels missed 21 measured depths by 0.30 eV on average (14% of the gap, against a mark of 10%), mostly by being shallower, and ordered 87% of clearly different pairs rightly. Its charge transition levels missed 12 by 0.29 eV (15%), the screened hybrid's by 0.27 (14%), and both ordered only 55% rightly. HSE06 had the measured type of doping in 24 of 26 cases, and the site, shape or spin in 10 of 14, some of them measured on thicker crystals, and two hosts' ionisation energies missed by 3% on average. Before doubtful measurements were set aside those were 25 of 29, 10 of 15 and, for three hosts, 6%. No formation energy was checked against a measurement. In r²SCAN+rVV10, and mostly in Mo and W dichalcogenides, a cell about twice as large moved formation energies and levels by 0.02 eV on average (under 1% of the mean energy or gap), though a shallow carrier's can move by 0.2. In that functional VASP repeated 49 formation energies to 0.02 eV on average (0.7% of their mean size), and 99 levels to under 0.01 eV (0.3% of the gap). In 59 cases from across this kind, a search with three times the starts found an HSE06 state that was over 0.1 eV lower (4% of a typical gap) at 10 of 195 charges, by up to 0.85 eV, though at none in a Mo or W dichalcogenide.", "definitions": "A defect counts as named while its guests stay near their sites and no other atom leaves its own by most of a bond. Other defects of the same atoms, such as swaps, weren't searched in full. Charge transition levels are thermodynamic, between the lowest shapes and spins found at each charge, and include the weakly screened energy of charging a sheet in vacuum. Of the band gaps, only the screened hybrid's and G₀W₀'s have that energy too, so a level just beyond another method's edge (a negative depth) can be inside a free sheet's gap. The screened hybrid's depths can be a few tenths of an eV too large, as its gap is mostly wider than G₀W₀'s and lacks spin–orbit coupling. A substrate or a dielectric would narrow the gap, and make donors and acceptors shallower. A carrier spreads over the cell if its mean weight on the outer half of the atoms is over 60% of that on all. A charge that is only such a carrier isn't counted, and a method that doesn't hold a charge has no value for its levels. A defect that is positive at mid-gap acts as a donor, and one that is negative as an acceptor, while a neutral one may still be a deep trap. There two charges are given where a level lies within 0.1 eV, and a neutral defect's spread carrier counts as given up. The screening length is 2π times the in-plane polarisability. One-electron levels are Kohn–Sham eigenvalues above that method's valence band, aligned by the far atoms with no charge correction. They're among the ten bands on either side of the last filled one, less those that spread over the cell. Without spin or spin–orbit coupling each holds two electrons. HSE06's solid reservoirs have r²SCAN+rVV10's cells, which are scaled to its own minimum unless they hold layers, chains or molecules. In a limit that is rich in one of the host's elements, the monolayer sets the other's, and no further compound is considered. A method in which the monolayer is unstable against its elements has no such limits. Heights count from the bent sheet, and nearest atoms are in Å from the defect's middle, with z along the normal. Moments are Hirshfeld's. A small v is a vacancy.", "notes": ["HSE06 suits metals poorly, so its formation energies that rest on metallic Pt are less sure, though the levels don't rest on that. In HSE06, r²SCAN+rVV10 and rev-vdW-DF2 that metal has a cohesion of about 4.9, 6.1 and 5.9 eV an atom.", "In HSE06 the level to the charge +2 lies well inside the valence band, and isn't listed.", "At the charge 0 the atoms ended as another defect than HSE06's, or didn't settle, in r²SCAN+rVV10, rev-vdW-DF2 and r²SCAN+rVV10 with spin–orbit coupling, so those values are left out.", "In HSE06 the charge +1 is stable over less than 0.15 eV, which is within the method's error."], "host_values": {"lattice_constants_Å": {"HSE06": [3.776], "r²SCAN+rVV10": [3.751], "rev-vdW-DF2": [3.793]}, "bonds_in_HSE06_Å": {"Ga–Ga": [2.46], "Ga–Se": [2.47]}, "band_gap_eV": {"HSE06": 2.85, "screened hybrid": 3.74, "r²SCAN+rVV10": 2.59, "rev-vdW-DF2": 1.86, "r²SCAN+rVV10 with spin–orbit coupling": 2.57, "G₀W₀ from r²SCAN, on HSE06's structure": 3.68}, "valence_band_from_the_vacuum_eV": {"HSE06": -6.31, "screened hybrid": -6.79, "r²SCAN+rVV10": -6.08, "rev-vdW-DF2": -6.02, "r²SCAN+rVV10 with spin–orbit coupling": -6.06}, "static_screening_length_in_r²SCAN+rVV10_Å": 37.5, "carriers_trapped_by_the_perfect_sheet": {"about": "In the same cells and methods, the sheet with no defect was searched for a pair of holes or of electrons that traps itself, from joined atoms and broken bonds, and in HSE06 for a single carrier, from a few distortions. A positive depth means that they are lower trapped than in the band, and a negative one that the state is metastable. No barrier to trapping was calculated, and none of this was checked against a measurement.", "states": [{"carriers": "two electrons", "structure_in_HSE06": "One Ga lies 0.44 Å inwards and 0.91 Å sideways from a site of Ga, with 2 Ga at 2.42 and 2.65 Å and 2 Se at 2.49 Å. From it, that site's other neighbours are 1 Se at 3.48 Å. One Ga lies 0.45 Å inwards and 0.92 Å sideways from a site of Ga, with 2 Ga at 2.42 and 2.65 Å and 2 Se at 2.48 and 2.50 Å. From it, that site's other neighbours are 1 Se at 3.50 Å. Those two sites are 4.51 Å apart.", "transition": "(0/-2)", "below_the_conduction_band_eV": {"HSE06": -0.55, "screened hybrid": -0.11, "r²SCAN+rVV10": -0.57}}, {"carriers": "a hole", "structure_in_HSE06": "No bond is made or broken. The largest moment is 0.08 μB, on Se.", "transition": "(+1/0)", "above_the_valence_band_eV": {"HSE06": -0.27, "screened hybrid": 0.17}}, {"carriers": "two holes", "structure_in_HSE06": "Of the host's atoms, these have drawn apart: Ga–Ga from 2.46 to 4.26 Å.", "transition": "(+2/0)", "above_the_valence_band_eV": {"HSE06": -0.57, "screened hybrid": -0.21, "r²SCAN+rVV10": -0.91}}]}, "formation_energy_eV_per_formula_unit": {"HSE06": -1.42, "r²SCAN+rVV10": -1.26, "rev-vdW-DF2": -1.06}}, "formation_energy_when_neutral_eV": {"from fcc Pt": {"HSE06": 1.63}}, "energy_released_as_the_free_neutral_atom_joins_the_sheet_eV": {"HSE06": 3.22}, "charge_with_the_Fermi_level_at_mid_gap": {"HSE06": "0", "screened hybrid": "0"}, "charges_stable_within_the_gap": {"HSE06": [1, 0, -1], "screened hybrid": [1, 0, -1, -2]}, "charge_transition_levels": [{"transition": "(+1/0)", "from_the_vacuum_eV": {"HSE06": -6.21, "screened hybrid": -6.28}, "above_the_valence_band_eV": {"HSE06": 0.11, "screened hybrid": 0.52}, "below_the_conduction_band_eV": {"HSE06": 2.74, "screened hybrid": 3.22}}, {"transition": "(0/-1)", "caution": "Some of these results are doubtful; see the notes after them.", "from_the_vacuum_eV": {"HSE06": -3.79, "screened hybrid": -3.85}, "above_the_valence_band_eV": {"HSE06": 2.52, "screened hybrid": 2.94}, "below_the_conduction_band_eV": {"HSE06": 0.33, "screened hybrid": 0.8}, "notes_on_the_results": {"caution": ["At the charge -1 the same atoms were 1.2 eV lower as another defect, in r²SCAN+rVV10's rough search, which isn't counted."]}}, {"transition": "(-1/-2)", "caution": "Some of these results are doubtful; see the notes after them.", "from_the_vacuum_eV": {"HSE06": -3.39, "screened hybrid": -3.44, "r²SCAN+rVV10": -3.39, "rev-vdW-DF2": -3.59, "r²SCAN+rVV10 with spin–orbit coupling": -3.39}, "above_the_valence_band_eV": {"HSE06": 2.92, "screened hybrid": 3.36, "r²SCAN+rVV10": 2.69, "rev-vdW-DF2": 2.43, "r²SCAN+rVV10 with spin–orbit coupling": 2.67}, "below_the_conduction_band_eV": {"HSE06": -0.08, "screened hybrid": 0.38, "r²SCAN+rVV10": -0.1, "rev-vdW-DF2": -0.57, "r²SCAN+rVV10 with spin–orbit coupling": -0.1}, "notes_on_the_results": {"caution": ["At the charge -1 the same atoms were 1.2 eV lower as another defect, in r²SCAN+rVV10's rough search, which isn't counted."]}}], "agreement_of_the_methods": "HSE06 and screened hybrid agree on its charge at mid-gap. From the vacuum, the 2 functionals' (+1/0) levels span 0.07 eV, or 2% of HSE06's gap. From the vacuum, the 2 functionals' (0/-1) levels span 0.06 eV, or 2% of HSE06's gap. From the vacuum, the 4 functionals' (-1/-2) levels span 0.20 eV, or 7% of HSE06's gap.", "states": [{"charge": 1, "method": "HSE06", "net_spin_μB": 1, "structure": "One Pt lies 2.38 Å from the sheet's middle plane, in a hollow, with 3 Se at 2.29 and 2.61 (×2) Å and 2 Ga at 2.46 Å. Of the host's atoms, these have drawn apart: Ga–Se from 2.47 to 3.32 Å (×2).", "largest_moments_μB": ["Se 0.52", "Pt 0.26"], "Bader_charges_e": ["Pt -0.39"], "one_electron_levels_in_the_gap_eV": {"HSE06": ["2.49: up, empty, 44% on Ga, 40% on Se, 16% on Pt", "2.81: up, empty, 59% on Ga, 33% on Se, 7% on Pt", "0.99: down, empty, 64% on Se, 23% on Pt, 13% on Ga", "2.55: down, empty, 45% on Ga, 39% on Se, 16% on Pt"], "r²SCAN+rVV10 with spin–orbit coupling": ["0.52: empty", "1.99: empty", "2.04: empty", "2.38 (×2): empty", "2.40: empty", "2.45 (×2): empty", "2.46: empty"]}, "charge_correction_eV": 0.73, "nearest_atoms": ["Pt 0.00 0.00 2.44", "Se -1.89 1.10 3.12", "Ga -1.43 -1.58 1.21", "Ga 0.66 2.03 1.21", "Se 0.61 -2.54 2.49", "Se 2.50 0.74 2.48", "Ga 2.48 -1.43 1.23"], "next_states_found": [{"higher_by_eV": {"HSE06": 0.16}, "net_spin_μB": 1, "structure": "One Pt lies 2.25 Å from the sheet's middle plane, in a hollow, with 3 Ga at 2.37 and 2.74 (×2) Å and 3 Se at 2.38 (×2) and 2.83 Å. Of the host's atoms, these have drawn apart: Ga–Se from 2.47 to 3.25 Å and Ga–Se from 2.47 to 3.26 Å."}, {"higher_by_eV": {"HSE06": 1.47}, "net_spin_μB": 1, "structure": "One Pt lies 2.04 Å beyond the sheet's outer plane of atoms, in line with a site of Se along the normal, with 1 Se at 2.32 Å."}]}, {"charge": 0, "method": "HSE06", "net_spin_μB": 0, "structure": "One Pt lies 2.27 Å from the sheet's middle plane, in a hollow, with 3 Ga at 2.32, 2.69 and 2.71 Å and 3 Se at 2.41 (×2) and 2.88 Å. Of the host's atoms, these have drawn apart: Ga–Se from 2.47 to 3.26 Å and Ga–Se from 2.47 to 3.28 Å.", "Bader_charges_e": ["Pt -0.48"], "one_electron_levels_in_the_gap_eV": {"HSE06": ["0.00: filled, 61% on Se, 36% on Ga", "0.13: filled, 66% on Se, 21% on Pt, 13% on Ga", "2.64: empty, 66% on Ga, 33% on Se"]}, "nearest_atoms": ["Pt 0.00 0.00 2.39", "Ga 1.71 -0.97 1.16", "Se -0.83 -2.22 2.81", "Se 1.51 1.83 2.81", "Ga -2.38 -0.81 1.43", "Ga -0.49 2.48 1.43", "Se -2.49 1.45 2.59"], "next_states_found": [{"higher_by_eV": {"HSE06": 1.53}, "net_spin_μB": 0, "structure": "One Pt lies 2.07 Å beyond the sheet's outer plane of atoms, in line with a site of Se along the normal, with 1 Se at 2.23 Å."}, {"higher_by_eV": {"HSE06": 1.57}, "net_spin_μB": 0, "structure": "One Pt lies 1.45 Å beyond the sheet's outer plane of atoms, in a hollow, with 3 Se at 2.54 (×2) and 2.56 Å."}]}, {"charge": -1, "method": "HSE06", "net_spin_μB": 1, "structure": "One Pt lies 0.04 Å beyond the sheet's outer plane of atoms, in a hollow, with 3 Ga at 2.38, 2.70 and 2.94 Å and 2 Se at 2.39 and 2.41 Å. Of the host's atoms, these have drawn apart: Ga–Se from 2.47 to 3.20 Å and Ga–Se from 2.47 to 3.75 Å.", "largest_moments_μB": ["Ga 0.29", "Ga 0.10", "Ga 0.09", "Se 0.07", "Se 0.07"], "Bader_charges_e": ["Pt -0.46"], "one_electron_levels_in_the_gap_eV": {"HSE06": ["0.04: up, filled, 64% on Se, 36% on Ga", "0.09: up, filled, 58% on Se, 35% on Ga, 7% on Pt", "0.23: up, filled, 60% on Se, 26% on Pt, 13% on Ga", "1.59: up, filled, 62% on Ga, 37% on Se", "0.06: down, filled, 64% on Se, 35% on Ga", "0.11: down, filled, 56% on Se, 35% on Ga, 9% on Pt", "0.25: down, filled, 61% on Se, 26% on Pt, 13% on Ga", "2.55: down, empty, 61% on Ga, 37% on Se"], "r²SCAN+rVV10 with spin–orbit coupling": ["0.04 (×2): filled", "0.13 (×2): filled", "0.45 (×2): filled", "1.42: filled", "2.12: empty", "2.53 (×2): empty"]}, "charge_correction_eV": 0.72, "nearest_atoms": ["Pt 0.00 0.00 2.53", "Ga 1.33 -1.32 1.05", "Se -1.10 -2.07 3.01", "Se 1.31 2.00 2.80", "Ga -2.41 -0.59 1.47", "Ga -0.60 2.65 1.43", "Se -2.62 1.68 2.53", "Se 3.30 -1.77 2.47"]}, {"charge": -2, "method": "HSE06", "net_spin_μB": 0, "structure": "One Pt lies 0.08 Å beyond the sheet's outer plane of atoms, in a hollow, with 2 Se at 2.41 Å and 3 Ga at 2.42, 2.76 and 2.83 Å. Of the host's atoms, these have drawn together: Ga–Ga from 3.78 to 2.48 Å. Of the host's atoms, these have drawn apart: Ga–Se from 2.47 to 3.27 Å, Ga–Se from 2.47 to 3.41 Å and Ga–Se from 2.47 to 3.73 Å. The sheet bends by 0.1 Å across the cell.", "Bader_charges_e": ["Pt -0.46"], "one_electron_levels_in_the_gap_eV": {"HSE06": ["0.06: filled, 60% on Se, 33% on Ga, 6% on Pt", "0.18 (×2): filled, 58% on Se, 35% on Ga, 7% on Pt", "0.46: filled, 67% on Se, 21% on Pt, 12% on Ga", "1.30: filled, 59% on Ga, 39% on Se"], "r²SCAN+rVV10 with spin–orbit coupling": ["0.03 (×2): filled", "0.07 (×2): filled", "0.19 (×2): filled", "0.25 (×2): filled", "0.65 (×2): filled", "1.24 (×2): filled"]}, "charge_correction_eV": 2.91, "nearest_atoms": ["Pt 0.00 0.00 2.58", "Se 1.34 1.98 2.85", "Se -1.15 -2.08 2.99", "Ga 1.37 -1.30 1.07", "Ga -2.44 -0.65 1.48", "Ga -0.59 2.52 1.44", "Se -2.65 1.63 2.53", "Ga 0.01 -3.36 1.20", "Se 3.35 -1.76 2.48"]}], "lowest_neutral_shapes_of_the_search": [{"method": "r²SCAN+rVV10, roughly, in the small cell", "above_the_lowest_eV": 0.0, "net_spin_μB": 0, "structure": "One Pt lies 1.43 Å beyond the sheet's outer plane of atoms, in a hollow, with 3 Se at 2.51 (×2) and 2.53 Å."}, {"method": "r²SCAN+rVV10, roughly, in the small cell", "above_the_lowest_eV": 0.09, "net_spin_μB": 0, "structure": "One Pt lies 2.00 Å beyond the sheet's outer plane of atoms, in line with a site of Se along the normal, with 1 Se at 2.21 Å."}], "run_times": ["r²SCAN+rVV10 single point in our DFT code (48 atoms): 17 s on 4 vCPUs (AMD EPYC).", "r²SCAN+rVV10 rough relaxations of the search, up to eight in turn, in our DFT code, 18 runs (49 atoms): 71 to 1,519 s each on 4 vCPUs (AMD EPYC 9755).", "relaxations with a learned potential, and not DFT (49 atoms): 7 s on one shared H100.", "relaxations with the learned potential PET-MAD, and not DFT (49 atoms): 138 s on 16 vCPUs (AMD EPYC).", "r²SCAN+rVV10 single point in our DFT code, 6 runs (144 to 145 atoms): 81 to 512 s each on 16 vCPUs (AMD EPYC, AMD EPYC 9755, Intel Xeon 6975P-C, Intel Xeon Platinum 8124M).", "r²SCAN+rVV10 relaxation in our DFT code, 10 runs (145 atoms): 239 to 903 s each on 16 vCPUs (AMD EPYC 9755, Intel Xeon 6975P-C).", "HSE06 single point in our DFT code (144 atoms): 14 s on one H200.", "HSE06 relaxation in our DFT code, 19 runs (145 atoms): 16 to 97 s each on one H100.", "r²SCAN+rVV10 search for a lower electronic state in our DFT code, in which at least one calculation stopped for want of memory, 4 runs (145 atoms): 431 to 636 s each on 16 vCPUs (AMD EPYC 9755, Intel Xeon 6975P-C).", "r²SCAN+rVV10 search for a lower electronic state in our DFT code, 4 runs (145 atoms): 24 to 29 s each on one H100.", "HSE06 search for a lower electronic state in our DFT code, 5 runs (145 atoms): 47 to 61 s each on one H100.", "screened hybrid single point in our DFT code (144 atoms): 58 s on one H200.", "screened hybrid single point with a search for a lower electronic state in our DFT code, 5 runs (145 atoms): 88 to 234 s each on one H100.", "rev-vdW-DF2 single point in our DFT code (144 atoms): 47 s on 16 vCPUs (AMD EPYC).", "rev-vdW-DF2 relaxation with a search for a lower electronic state in our DFT code, 5 runs (145 atoms): 194 to 472 s each on 16 vCPUs (AMD EPYC 9755, Intel Xeon 6975P-C).", "r²SCAN+rVV10 search for a lower electronic state in our DFT code, 2 runs (145 atoms): 905 to 939 s each on 16 vCPUs (AMD EPYC 9755, Intel Xeon 6975P-C).", "r²SCAN+rVV10 spin–orbit single point in our DFT code (144 atoms): 21 s on one H200.", "r²SCAN+rVV10 spin–orbit single point with a search for a lower electronic state in our DFT code, 4 runs (145 atoms): 35 to 67 s each on one H100."]}